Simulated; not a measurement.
{"formula": "LaFe4Sb12", "space_group": "Im-3", "property": "Mössbauer parameters", "of": {"nucleus": "121Sb"}, "method": {"name": "r²SCAN", "program": "dft", "known_error": "In our tests its isomer shifts missed 16 measured ones by 0.5 mm/s on average, and its quadrupole couplings missed 83 measured ones of various elements, three of them Sb's, by 10% in the median."}, "notes": ["The parameters are for atoms at rest. Velocities are for the γ ray of 37.13 keV. The coupling is eQVzz, for the ground level's tabulated quadrupole moment Q of −543 mb (Stone, IAEA, INDC(NDS)-0833, 2021).", "The hyperfine field rests on the calculated magnetic order, leaves out its orbital and dipolar parts, and isn't given as a value. At Sb in Pd₂MnSb it was 15% too large (Phys. Rev. C 13, OSTI 7362589).", "The isomer shift is against InSb, from the density at the nucleus by a straight line that is fitted to the measured shifts of 16 sites. In our tests that line put InSb itself at +0.47 mm/s, and not at zero. How well it ranks similar crystals hasn't been tested.", "Spin–orbit coupling is left out, which can move the gradients at and beside Sb. In our tests it moved some heavy elements' by next to nothing, and Bi's in Bi₂Se₃ by over half.", "The gradients are those of the magnetic state, whose order, uneven filling of the orbitals or slight distortion can give a site a gradient or an asymmetry that the structure's symmetry forbids.", "The remaining notes are on the crystal's structure and ground state.", "r²SCAN puts the magnetic metals Cr, Fe and Co too low in energy beside many of their compounds, so one that has been made can seem unstable, most of all where that element is among its competing phases.", "r²SCAN can give a metal moments that are too large, or that the real one lacks, and can choose the wrong order."], "structure": {"cell": {"a": 9.173}, "sites": [["La", "2a", 0, 0, 0], ["Fe", "8c", 0.25, 0.25, 0.25], ["Sb", "24g", 0, 0.1614, 0.3364]], "relaxed_in": "r²SCAN", "starting_structure": "a calculated one from the Materials Project"}, "values": {"sites": {"Sb": {"isomer_shift_mm_per_s": -0.55, "quadrupole_coupling_mm_per_s": 7.84, "Vzz_1e21_V_per_m2": -17.9, "asymmetry": 0.39, "Vzz_axis": "along ⟨100⟩", "contact_hyperfine_field_T": null}}}, "measured": ["The measured isomer shift of its Fe atoms is 0.391 mm/s, against α-iron at room temperature, at 295 K, by Mössbauer spectroscopy (Long et al., Physical Review B, 1999).", "The measured quadrupole splitting of its Fe atoms is 0.382 mm/s, at 295 K, by Mössbauer spectroscopy (Long et al., Physical Review B, 1999)."], "ground_state": {"method": "r²SCAN", "program": "dft", "energy_above_hull_meV_per_atom": 46, "magnetic_order": "antiferromagnetic"}, "notes_on_the_results": {"notes": ["At Sb the calculation gives a contact hyperfine field of zero.", "By Löwdin's projections, Sb's valence shell holds 1.69 s and 3.34 p electrons, of which the p orbital along the axis of Vzz holds 1.22 electrons, and the two across it 1.06 each on average. These counts move charge from anions to cations, so they compare only between sites with like neighbours, and to about 0.03 electron. In our tests an imbalance of under 0.2 electron followed the gradient poorly. In a few test crystals an s electron was worth about −19 mm/s of shift, and a p electron +1."]}, "run_times": {"this_property": ["r²SCAN single point with electric field gradients, 2 runs (34 atoms, spin-polarised): 39 s (5×5×5 k-mesh) and 58 s (128 k-points) on 16 vCPUs (AMD EPYC).", "r²SCAN single point (34 atoms, 128 k-points, spin-polarised): 78 s on 16 vCPUs (AMD EPYC).", "Together these used 47 vCPU-minutes."]}}